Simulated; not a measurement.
{"formula": "TiSbS4", "space_group": "P2/m", "property": "relaxed structure and formation energy", "method": {"name": "r²SCAN+rVV10", "program": "dft", "known_error": "On layered crystals in our tests, it missed measured formation enthalpies by 0.08 eV per atom and volumes by 1.9% on average. Its competing phases and elements may have used any of our builds. Put on one zero, their energies agreed within 0.13 meV per atom in nine of ten, but about one magnetic run in fifty ended in another state."}, "notes": ["A learned potential took the relaxation's first steps, and DFT finished it. No distortion of lower symmetry was looked for, except any that an order of spins or orbitals brings, so the crystal may be unstable against one.", "The values with spin–orbit coupling rest on a further run, with no atom moved. All the others leave it out.", "The hull is built from a list of measured and predicted phases of these elements, in the same method. Most of those were relaxed by a learned potential and then loosely by DFT, which in a few left the potential's cell as it was.", "In our tests the cohesive energies of 22 transition metals missed by 0.4 eV per atom on average, and a compound carries its elements' errors in proportion.", "The states at the Fermi level are averaged over about 0.1 eV.", "A label such as S1 counts that element's sites, in the structure's order.", "Our list of phases has no other structure of this formula, so none was compared."], "structure": {"cell": {"a": 6.297, "b": 3.556, "c": 5.819, "beta": 90.86}, "sites": [["Ti", "1a", 0, 0, 0], ["Sb", "1e", 0.5, 0.5, 0], ["S", "2m", 0.3152, 0, 0.2483], ["S", "2n", 0.1542, 0.5, 0.762]], "relaxed_in": "r²SCAN+rVV10", "before_relaxation": {"source": "a calculated one from the Alexandria database", "space_group": "P2/m", "cell": {"a": 6.359, "b": 3.571, "c": 6.572, "beta": 90.75}, "sites": [["Ti", "1a", 0, 0, 0], ["Sb", "1e", 0.5, 0.5, 0], ["S", "2m", 0.3131, 0, 0.2219], ["S", "2n", 0.1534, 0.5, 0.7882]]}}, "values": {"formation_energy_eV_per_atom": -0.845, "energy_above_hull_meV_per_atom": 54, "cohesive_energy_eV_per_atom": 4.18, "band_gap_eV": 0.0, "states_at_fermi_level_per_eV_per_atom": 0.39, "unenhanced_sommerfeld_coefficient_mJ_per_K2_per_mol_of_atoms": 0.92, "density_g_per_cm3": 3.8, "volume_Å3_per_atom": 21.72, "magnetic_order": "none", "formation_energy_with_spin_orbit_eV_per_atom": -0.84, "band_gap_with_spin_orbit_eV": 0.0, "states_at_fermi_level_with_spin_orbit_per_eV_per_atom": 0.39, "dimensions_of_bonding": 2, "is_polar": false, "nearest_neighbours_Å": {"Ti–S": 2.44, "Sb–S": 2.56}, "neighbours": {"Ti": "6 S (2 at 2.44 and 4 at 2.46 Å) [TiS₆ octahedron]", "Sb": "6 S (2 at 2.56 and 4 at 2.58 Å) [SbS₆ octahedron, angles 85 to 95°]", "S1": "1 Ti at 2.44 Å and 2 Sb at 2.58 Å", "S2": "2 Ti at 2.46 Å and 1 Sb at 2.56 Å"}, "shortest_distances_of_other_pairs_Å": {"Ti–Ti": 3.56, "Sb–Sb": 3.56, "Ti–Sb": 3.62}, "lowest_mixture_of_other_formulas": [{"formula": "Sb2S3", "space_group": "Pnma", "share_of_atoms": 0.417, "formation_energy_eV_per_atom": -0.319, "structure_is_from": "the Materials Project"}, {"formula": "TiS3", "space_group": "P2_1/m", "share_of_atoms": 0.333, "formation_energy_eV_per_atom": -1.161, "structure_is_from": "the Materials Project"}, {"formula": "TiS2", "space_group": "P-3m1", "share_of_atoms": 0.25, "formation_energy_eV_per_atom": -1.515, "structure_is_from": "the Materials Project"}], "energy_above_that_mixture_meV_per_atom": 54}, "notes_on_the_results": {"notes": ["Through its 6 S, Ti shares edges with 2 Ti and 4 Sb. Through its 6 S, Sb shares edges with 4 Ti and 2 Sb.", "The strongest bonds, judged by their lengths, form layers, and the shortest contact between those is S–S at 3.59 Å.", "The formation energy is relative to ω-Ti (lower in r²SCAN+rVV10 than its usual form), rhombohedral Sb and orthorhombic S₈.", "No lower state came from starting with parallel or opposed spins."]}, "run_times": {"relaxation_and_ground_state": ["The learned potential PET-MAD, first guess at the structure, which DFT may not use (6 atoms): 9 s on 4 vCPUs (Intel Xeon).", "r²SCAN+rVV10 single point, 7 runs (6 atoms): from 8 s (240 k-points, light settings) to 13 s (240 k-points, spin-polarised, light settings) on 4 vCPUs (AMD EPYC), summing to 71 s.", "r²SCAN+rVV10 single point, 4 runs (12 atoms, 120 k-points, spin-polarised, light settings): 6 to 10 s each on 16 vCPUs (AMD EPYC), summing to 30 s.", "r²SCAN+rVV10 relaxation, 4 runs (6 atoms): from 11 s (288 k-points, 5 steps) to 17 s (252 k-points, spin-polarised, 7 steps) on 16 vCPUs (AMD EPYC), summing to 60 s.", "r²SCAN+rVV10 single point with band energies (6 atoms, 336 k-points, bands at 452 k-points): 9 s on 16 vCPUs (AMD EPYC).", "r²SCAN+rVV10 single point with density of states (6 atoms, 160 k-points, 1,280-point k-mesh for the density of states): 7 s on 16 vCPUs (AMD EPYC).", "r²SCAN+rVV10+SOC single point with density of states (6 atoms, 160 k-points, 1,280-point k-mesh for the density of states): 16 s on 16 vCPUs (AMD EPYC).", "Together these used 38 vCPU-minutes."]}}